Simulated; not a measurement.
{"formula": "CdZnTe2", "space_group": "Cm", "property": "second-order optical susceptibility", "method": {"name": "r²SCAN perturbation theory to third order, for the electrons at low frequency with the ions held, on the structure from r²SCAN+rVV10", "program": "The DFT code, with our own scripts for the figures over directions", "known_error": "In our tests on CdTe, ZnGeP₂, GaAs and ZnO, whose gaps in r²SCAN are under 1.5 eV, the largest entries were 1.2, 1.2, 1.35 and 3.2 times those measured with infrared light (ZnO's by Zu et al., arXiv:2304.14532), and a smaller entry was far rougher."}, "notes": ["The response has local fields but no excitons, and keeps r²SCAN's own gap, which is about 1.4 eV on its k-mesh, though a mesh can miss the band edges.", "d is half of χ⁽²⁾, in Voigt's notation with x along a, y along b and z normal to both. Symmetry, and Kleinman's at low frequency, gives the entries that aren't listed, and all change sign in the inverted crystal.", "A powder's d is Kurtz and Perry's root mean square over orientations, which ignores phase matching. The largest d is a size, without its sign.", "The values leave out spin–orbit coupling.", "The remaining notes are on the crystal's structure and ground state.", "The gap in r²SCAN+rVV10 is typically 20 to 30% too narrow, by our tests.", "With spin–orbit coupling a gap in r²SCAN+rVV10 is usually too narrow, so it needn't be nearer the real one than the gap without."], "values": {"powder_d_pm_per_V": 51.7, "largest_d_with_pump_and_harmonic_polarised_alike_pm_per_V": 74.3, "light_polarised_for_that_d": "at θ = 29° from z and φ = 180° from x", "d_pm_per_V": {"d11": 64.3, "d32": -53.5, "d13": -39.4, "d33": 32.7, "d12": -25.8, "d31": 25.8}, "refractive_indices_for_light_polarised": {"along b": 2.77, "at θ = 81° from z and φ = 0° from x": 2.772, "along c": 2.788}, "miller_ratio_pm_per_V": 0.171}, "structure": {"cell": {"a": 14.74, "b": 4.433, "c": 7.747, "beta": 99.74}, "sites": [["Cd", "2a", 0, 0, 0], ["Cd", "2a", 0.2449, 0, 0.7371], ["Zn", "2a", 0.4938, 0, 0.4858], ["Zn", "2a", 0.7488, 0, 0.2468], ["Te", "2a", 0.1938, 0, 0.0712], ["Te", "2a", 0.4383, 0, 0.7911], ["Te", "2a", 0.6753, 0, 0.5347], ["Te", "2a", 0.9306, 0, 0.3174]], "relaxed_in": "r²SCAN+rVV10", "starting_structure": "a calculated one from the Alexandria database"}, "ground_state": {"method": "r²SCAN+rVV10", "program": "dft", "energy_above_hull_meV_per_atom": 8, "magnetic_order": "none"}, "notes_on_the_results": {"notes": ["Miller's ratio is the powder's d over the cube of the mean linear susceptibility. The run bounds its own numerical error at 0.02 pm/V in an entry of d."]}, "run_times": {"this_property": ["r²SCAN DFPT Raman tensors and χ⁽²⁾ with their ground state (8 atoms, 75 k-points, 1,008-point k-mesh for the density and further k-points of its own for the field's response): 23 min on 16 vCPUs (AMD EPYC)."]}}